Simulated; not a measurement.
{"formula": "CrAsSe", "space_group": "P2_13", "property": "magnetic ordering temperature, exchange couplings and magnons", "method": {"name": "r²SCAN linear response, with a classical Monte Carlo", "program": "The DFT code and UppASD 6.0.2", "known_error": "On insulators it came within a fifth of the measured ordering temperature for 10 of 16 in our first test, but within a quarter for only 3 of 11 in a second, where it gave 0.5 to 5 times the measured one."}, "notes": ["The spins are turned slightly, with all the electrons free to relax, and the energy is mapped on E = −Σ J e·e over pairs of unit vectors, so a positive J favours parallel spins.", "The magnons are from linear spin-wave theory without anisotropy.", "The response is on a k-mesh of 125 points, with 132 empty bands and a smearing of 0.05 eV.", "The Curie–Weiss temperature is much rougher than an ordering temperature, and can have the wrong sign where couplings compete.", "A coupling's neighbours are the number of such pairs that an atom of its first site has, on average.", "With the same couplings, quantum spins S would have mean-field and Curie–Weiss temperatures (S + 1)/S times as large as these classical ones.", "For Cr, Mn, Fe and Ni, r²SCAN's couplings are about 1.1 to 1.7 times too strong (judging by Alaei et al., arXiv:2504.15764). Classical spins order too low, which partly hides that in the temperature.", "The remaining notes are on the crystal's structure and ground state.", "r²SCAN can choose the wrong magnetic order, or give one to a crystal that really has none."], "caution": "The crystal's structure or ground state is in some doubt; see the notes after the results.", "structure": {"cell": {"a": 6.126}, "sites": [["Cr", "4a", 0.0024, 0.0024, 0.0024], ["As", "4a", 0.6161, 0.6161, 0.6161], ["Se", "4a", 0.3875, 0.3875, 0.3875]], "relaxed_in": "r²SCAN", "starting_structure": "a calculated one from the Alexandria database"}, "values": {"curie_temperature_K": 463, "mean_field_temperature_K": 591, "curie_weiss_temperature_K": 591, "model_keeps_the_order": true, "magnon_bandwidth_meV": 143, "spin_wave_stiffness_meV_Å2": 325, "exchange_stiffness_pJ_per_m": 6.8, "mean_spins_with_what_they_induce_μB": {"Cr": 3.0}, "chief_couplings": [{"pair": "Cr–Cr", "distance_Å": 4.31, "neighbours": 6, "J_meV": 16.4}, {"pair": "Cr–Cr", "distance_Å": 4.35, "neighbours": 6, "J_meV": 9.7}, {"pair": "Cr–Cr", "distance_Å": 6.13, "neighbours": 6, "J_meV": -0.7}]}, "ground_state": {"method": "r²SCAN", "program": "dft", "energy_above_hull_meV_per_atom": 39, "magnetic_order": "ferromagnetic"}, "notes_on_the_results": {"notes": ["In this calculation it is an insulator. The moment on As (0.14 μB) counts as induced, and not as a spin.", "All of one atom's couplings add up to: Cr +153 meV. The model fades them out between 7 and 14 Å, and each sum is of the faded ones, though the chief couplings are given whole.", "In the model this order is stable against every small turn, so no spiral, canting or other order lies lower.", "The remaining notes are on the crystal's structure and ground state.", "Without a U, the gap in r²SCAN of a compound with moments on an open d shell can be several times too narrow."]}, "run_times": {"this_property": ["r²SCAN single point (12 atoms, 5×5×5 k-mesh, spin-polarised, light settings): 19 s on 4 vCPUs (AMD EPYC).", "r²SCAN single point with exchange couplings (12 atoms, 5×5×5 k-mesh, spin-polarised): 2.0 min on 16 vCPUs (AMD EPYC).", "UppASD, classical Heisenberg Monte Carlo temperature scan with the model's ground state and spin waves (4 spins and 400 couplings per cell, supercells of some thousands of spins): 26 s on 16 vCPUs (AMD EPYC).", "Together these used 41 vCPU-minutes."]}}